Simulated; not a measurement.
{"formula": "Li7N2At", "space_group": "R3m", "property": "electric field gradients and quadrupole couplings", "method": {"name": "r²SCAN", "program": "dft", "known_error": "In our tests on 74 crystals, 83 quadrupole couplings of various elements lay typically 10% from the measured ones, and within 25% four times in five, though small ones can be far off."}, "notes": ["The gradients are for atoms at rest. Vzz is the tensor's principal value of largest size. A coupling is the size of eQVzz/h, for the isotope's tabulated quadrupole moment Q (Stone, IAEA, INDC(NDS)-0833, 2021). A site's number counts its element's sites in the structure's order.", "Spin–orbit coupling is left out, which can move the gradients at and beside At. In our tests it moved some heavy elements' by next to nothing, and Bi's in Bi₂Se₃ by over half.", "We haven't compared a gradient at At1 and At2 with measurement, so the known error doesn't cover it.", "The remaining notes are on the crystal's structure and ground state.", "Nearly all the compounds of At from which the hull is built are copies of like elements' compounds, so a missing competing phase is likelier than usual.", "Spin–orbit coupling, left out unless a result names it, is strong in At. In our r²SCAN tests it raised four astatides' formation energies by 0.2 eV per At atom, lowered KAtF₄'s by as much, and narrowed the astatides' gaps by up to 0.9 eV.", "The gap in r²SCAN is typically 20 to 30% too narrow, by our tests."], "caution": "Some of these results are doubtful; see the notes after them.", "structure": {"cell": {"a": 7.337, "c": 18.078}, "sites": [["Li", "3a", 0, 0, 0], ["Li", "3a", 0, 0, 0.1137], ["Li", "9b", 0.1154, 0.8846, 0.4113], ["Li", "9b", 0.1406, 0.8594, 0.1758], ["Li", "9b", 0.1733, 0.8267, 0.7247], ["Li", "9b", 0.2128, 0.7872, 0.9611], ["N", "3a", 0, 0, 0.2257], ["N", "9b", 0.1538, 0.8462, 0.0628], ["At", "3a", 0, 0, 0.6015], ["At", "3a", 0, 0, 0.8416]], "relaxed_in": "r²SCAN", "starting_structure": "a guess, made by putting other elements into another crystal's structure, with its cell estimated from like compounds, by learned potentials and a fit to DFT's volumes"}, "values": {"sites": {"Li1": {"Vzz_1e21_V_per_m2": 0.22, "asymmetry": 0.0, "isotope": "7Li", "quadrupole_coupling_size_MHz": 0.215, "highest_NQR_line_MHz": 0.108}, "Li2": {"Vzz_1e21_V_per_m2": -0.103, "asymmetry": 0.0, "isotope": "7Li", "quadrupole_coupling_size_MHz": 0.1, "highest_NQR_line_MHz": 0.05}, "Li3": {"Vzz_1e21_V_per_m2": -0.72, "asymmetry": 0.15, "isotope": "7Li", "quadrupole_coupling_size_MHz": 0.698, "highest_NQR_line_MHz": 0.35}, "Li4": {"Vzz_1e21_V_per_m2": -0.54, "asymmetry": 0.21, "isotope": "7Li", "quadrupole_coupling_size_MHz": 0.521, "highest_NQR_line_MHz": 0.263}, "Li5": {"Vzz_1e21_V_per_m2": -0.51, "asymmetry": 0.28, "isotope": "7Li", "quadrupole_coupling_size_MHz": 0.491, "highest_NQR_line_MHz": 0.249}, "Li6": {"Vzz_1e21_V_per_m2": -0.7, "asymmetry": 0.07, "isotope": "7Li", "quadrupole_coupling_size_MHz": 0.677, "highest_NQR_line_MHz": 0.339}, "N1": {"Vzz_1e21_V_per_m2": -1.55, "asymmetry": 0.0, "Vzz_axis": "along c (towards a neighbouring Li)", "isotope": "14N", "quadrupole_coupling_size_MHz": 0.765, "highest_NQR_line_MHz": 0.574}, "N2": {"Vzz_1e21_V_per_m2": 1.48, "asymmetry": 0.92, "Vzz_axis": "at 48° to its shortest bond (to Li)", "isotope": "14N", "quadrupole_coupling_size_MHz": 0.733, "highest_NQR_line_MHz": 0.718}, "At1": {"Vzz_1e21_V_per_m2": 11.8, "asymmetry": 0.0}, "At2": {"Vzz_1e21_V_per_m2": 17.3, "asymmetry": 0.0}}}, "ground_state": {"method": "r²SCAN", "program": "dft", "energy_above_hull_meV_per_atom": 0, "magnetic_order": "none"}, "notes_on_the_results": {"notes": ["By Löwdin's projections, N1's p orbital along the axis of Vzz holds 1.70 electrons, and the two across it 1.65 each on average; N2's p orbital along the axis of Vzz holds 1.63 electrons, and the two across it 1.68 each on average. These counts move charge from anions to cations, so they compare only between sites with like neighbours, and to about 0.03 electron. In our tests an imbalance of under 0.2 electron followed the gradient poorly.", "Where the asymmetry is near 1, Vzz's sign and axis say little.", "The remaining notes are on the crystal's structure and ground state.", "The crystal's relaxation began in space group Cm with 20 atoms in the primitive cell, and ended within 0.03 Å of the higher symmetry of space group R3m."]}, "run_times": {"this_property": ["r²SCAN single point with electric field gradients (20 atoms, 5×5×5 k-mesh): 6 s on 16 vCPUs (AMD EPYC).", "r²SCAN single point (20 atoms, 5×5×5 k-mesh): 10 s on 16 vCPUs (AMD EPYC).", "Together these used 4.3 vCPU-minutes."]}}